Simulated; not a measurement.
{"formula": "MgMn2O4", "space_group": "Imma", "property": "lattice thermal conductivity", "of": {"temperature_K": 600}, "method": {"name": "the phonons' Boltzmann equation with three-phonon, four-phonon and isotope scattering but none by spins, and wave-like tunnelling between branches, on forces from r²SCAN+U", "program": "The DFT code, phono3py 4.13 and FourPhonon 1.3, with our own scripts for the force constants", "known_error": "In our test of r²SCAN near 300 K on 44 crystals that are bonded in three dimensions, it lay typically 13% above single crystals' measured values and 50% above polycrystals', and one in ten was off by a factor of 2. None of those was a metal or a magnet, or held hydrogen."}, "notes": ["The crystal is taken as perfectly ordered, and any mixing of its elements on one kind of site, as in a solid solution, would usually lower the conductivity, and greatly if their masses differ widely.", "The conductivity is a mean over directions, for the perfect lattice as it is at 0 K, whether or not that survives to this temperature.", "The force constants were fitted to the forces in 50 randomly displaced supercells, with Born charges found by perturbation theory with PBEsol+U, on the crystal as relaxed in that, with a U of 3.9 eV on Mn.", "The forces are those of the antiferromagnetic state that was calculated, at 0 K. Heat that the spins carry is left out, and so is their scattering of phonons. That scattering would lower the lattice's part, above all where the spins are disordered. In our test at 300 K, MnF₂, MnO and MnTe, and NiO and Fe₂O₃ with a U, came out at 0.7 to 1.4 times their measured conductivities, but Cr₂O₃ at 3.4 times.", "The strongest bonds set the cubic forces' share, which says little of a loosely held atom.", "The carriers' medians are weighted by the heat that each mode carries, and that of the free path needn't be the product of the other two. These medians follow whichever modes still carry the heat, so more scattering can raise them.", "Branches are counted from the lowest at each wavevector.", "The phonons' mesh has 490 wavevectors, and a listed mode's share of the heat is that of all its equivalent wavevectors together. The modes nearest Γ also stand for the longer waves that the mesh misses, so their shares, and those of the lowest frequencies, depend on the mesh.", "Tunnelling between branches is in the conductivity, and is left out of the shares of the heat and of the medians.", "An element's sites are numbered in the order in which the structure lists them.", "The heat capacity and the diffusivity too are the vibrations' alone.", "Wavevectors q are in the reciprocal axes of the conventional cell.", "The remaining notes are on the crystal's structure and ground state.", "In our tests on oxides, the gap in r²SCAN with a U missed measured ones by 0.5 eV on average, and was about as often too wide as too narrow.", "r²SCAN+U can choose the wrong magnetic order, or give one to a crystal that really has none."], "structure": {"cell": {"a": 5.894, "b": 5.953, "c": 8.483}, "sites": [["Mg", "4a", 0, 0, 0], ["Mn", "4c", 0.25, 0.25, 0.25], ["Mn", "4e", 0, 0.25, 0.613], ["O", "8h", 0, 0.0331, 0.247], ["O", "8i", 0.2324, 0.25, 0.0286]], "relaxed_in": "r²SCAN+U (U = 1.7 eV on Mn)", "starting_structure": "a calculated one from the Alexandria database"}, "values": {"conductivity_W_per_m_K": 8.1, "conductivity_by_axis_W_per_m_K": {"a": 9.6, "b": 7.3, "c": 7.5}, "isotopically_pure_conductivity_W_per_m_K": 8.2, "conductivity_in_100_nm_grains_W_per_m_K": 6.0, "conductivity_by_axis_within_one_100_nm_grain_W_per_m_K": {"a": 7.1, "b": 5.5, "c": 5.5}, "frequency_below_which_heat_is_carried_in_100_nm_grains_cm-1": {"50%": 106, "90%": 317}, "percent_of_heat_by_the_lowest_three_branches_in_100_nm_grains": 71, "lattice_thermal_diffusivity_mm2_per_s": 2.3, "isochoric_heat_capacity_MJ_per_m3_K": 3.59, "heat_carriers": {"median_free_path_nm": 27, "median_speed_km_per_s": 3.8, "median_lifetime_ps": 6.3, "percent_of_heat_capacity_that_carries_half_the_heat": 0.99}, "frequency_below_which_heat_is_carried_cm-1": {"50%": 91, "90%": 269}, "percent_of_heat_by_frequency_cm-1": {"0 to 50": 19, "50 to 100": 36, "100 to 150": 24, "150 to 200": 4, "200 to 250": 5, "250 to 300": 4, "300 to 350": 2, "350 to 400": 1, "over 400": 5}, "percent_of_heat_by_branch": {"1": 23, "2": 32, "3": 23, "4": 1, "5": 1, "6": 1, "7 to 42": 17}, "modes_that_carry_the_most_heat": [{"branch": 3, "at": "q = (1/7, 0, 0)", "equivalent_wavevectors": 2, "frequency_cm-1": 64, "speed_km_per_s": 7.8, "lifetime_ps": 15, "percent_of_heat": 2.5}, {"branch": 3, "at": "q = (0, 1/7, 0)", "equivalent_wavevectors": 2, "frequency_cm-1": 59, "speed_km_per_s": 7.2, "lifetime_ps": 16, "percent_of_heat": 2.4}, {"branch": 2, "at": "q = (1/7, 0, 0)", "equivalent_wavevectors": 2, "frequency_cm-1": 36, "speed_km_per_s": 4.4, "lifetime_ps": 42, "percent_of_heat": 2.4}, {"branch": 2, "at": "q = (0, 0, 1/5)", "equivalent_wavevectors": 2, "frequency_cm-1": 35, "speed_km_per_s": 4.4, "lifetime_ps": 44, "percent_of_heat": 2.3}, {"branch": 3, "at": "q = (1/7, 0, 1/5)", "equivalent_wavevectors": 4, "frequency_cm-1": 87, "speed_km_per_s": 7.4, "lifetime_ps": 8.7, "percent_of_heat": 2.3}, {"branch": 3, "at": "q = (1/7, 1/7, 1/5)", "equivalent_wavevectors": 8, "frequency_cm-1": 100, "speed_km_per_s": 6.6, "lifetime_ps": 6.2, "percent_of_heat": 2.3}, {"branch": 3, "at": "q = (1/7, 1/7, 0)", "equivalent_wavevectors": 4, "frequency_cm-1": 79, "speed_km_per_s": 6.8, "lifetime_ps": 9.8, "percent_of_heat": 2.2}, {"branch": 2, "at": "q = (1/7, 1/7, 1/5)", "equivalent_wavevectors": 8, "frequency_cm-1": 61, "speed_km_per_s": 4.3, "lifetime_ps": 13, "percent_of_heat": 2.1}], "heat_capacity_weighted_anharmonic_linewidth_percent_of_frequency": 2.0, "cubic_forces_at_classical_thermal_displacements_percent_of_harmonic": 22, "four_phonon_percent_of_heat_carrying_phonons_scattering": 7, "tunnelling_percent_of_conductivity": 8}, "ground_state": {"method": "r²SCAN+U", "program": "dft", "energy_above_hull_meV_per_atom": 28, "magnetic_order": "antiferromagnetic"}, "notes_on_the_results": {"notes": ["The conductivity would be 7% higher without four-phonon scattering, and unchanged in the relaxation-time approximation.", "Our own correction for the longest sound waves, which phono3py's mesh samples poorly, gives 13% of the conductivity.", "The grains' walls are taken to scatter every phonon. The conductivity in grains includes 0.63 W/(m K) of tunnelling, which was calculated again with the walls' scattering added to the modes' widths. The values by axis within one grain include tunnelling.", "Tunnelling isn't calculated again for the mean values without four-phonon scattering and with one isotope of each element, but is held at 0.63 W/(m K).", "By the fitted force constants, the lowest optical mode at Γ is 179 cm⁻¹, moving the atoms mostly along b, with 93% of its kinetic energy on Mn (93% on Mn2); and the lowest mode of the waves that double the cell, at q = (0, 1/2, 1/2), is 87 cm⁻¹, with 61% of its kinetic energy on Mn (34% on Mn1 and 27% on Mn2) and 32% on O (16% on O1 and 15% on O2). A mode can be low because its atoms are heavy, so these shares needn't show which atom is held most loosely.", "A separate calculation of its harmonic spectrum, by frozen waves, found no imaginary mode at its own wavevectors.", "The remaining notes are on the crystal's structure and ground state.", "The crystal lies 28 meV per atom above another structure of this formula, a measured one (COD 1528844) in space group I4_1/amd."]}, "run_times": {"this_property": ["Drawing of randomly displaced supercells: 2 s on 4 vCPUs (AMD EPYC).", "r²SCAN+U single point, 54 runs (spin-polarised): from 19 s (112 atoms, 4 k-points) to 3.6 min (140 atoms, 2×2×2 k-mesh) on 16 vCPUs, summing to 58 min.", "PBEsol+U single point (28 atoms, 36 k-points, spin-polarised): 27 s on 4 vCPUs (Intel Xeon).", "PBEsol+U single point, 2 runs (28 atoms, spin-polarised): 9 s (150 k-points) and 10 s (192 k-points) on 16 vCPUs (AMD EPYC).", "PBEsol+U relaxation (28 atoms, 72 k-points, spin-polarised, 5 steps): 9 s on 16 vCPUs (AMD EPYC).", "PBEsol+U single point with band energies, 3 runs (28 atoms, 150 k-points, spin-polarised): from 10 s (bands at 17 k-points) to 23 s (bands at 108 k-points) on 16 vCPUs (AMD EPYC), summing to 49 s.", "PBEsol+U DFPT permittivity and Born charges with their ground state (28 atoms, 72 k-points, further k-points of its own for the field's response, spin-polarised): 2.2 min on 16 vCPUs (Intel Xeon).", "phono3py and FourPhonon, phonon Boltzmann transport with three-phonon scattering and randomly sampled four-phonon processes, after a fit of force constants to given forces (14 atoms, 490 three-phonon q-points): 4.7 min on 16 vCPUs (Intel Xeon).", "Together these used 18 vCPU-hours."]}}